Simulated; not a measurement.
{"formula": "CrMn2GeC", "space_group": "I4/mcm", "property": "magnetic moments under pressure", "method": {"name": "r²SCAN, from cells of slightly less and more volume with the shape and atoms relaxed, at 0 K", "program": "dft", "known_error": "In our tests of r²SCAN on three strongly magnetic metals, the net moment's fall with pressure was within 12% of the measured one in two of them, but three times too small in YFe₂, and in 29 crystals whose d ln m/d ln V was 1 or more, another meta-GGA found no magnetic order in half, and typically differed by a factor of two in the rest."}, "notes": ["r²SCAN can give V, Cr or Mn moments that are too large, or that the real metal lacks, and may then make it far too soft. In one test, on ten metals in which a third or more of the atoms were of those elements and had at least 1 μB, three bulk moduli were 24 to 43% below the measured ones, and the rest within 18%.", "The remaining notes are on the crystal's structure and ground state.", "r²SCAN puts the magnetic metals Cr, Fe and Co too low in energy beside many of their compounds, so one that has been made can seem unstable, most of all where that element is among its competing phases.", "r²SCAN can give a metal moments that are too large, or that the real one lacks, and can choose the wrong order."], "caution": "The crystal's structure or ground state is in some doubt; see the notes after the results.", "values": {"log_moment_slope_with_log_volume": 1.79, "hydrostatic_bulk_modulus_GPa": 113}, "structure": {"cell": {"a": 5.322, "c": 8.374}, "sites": [["Cr", "4a", 0, 0, 0.25], ["Mn", "8h", 0.1808, 0.6808, 0], ["Ge", "4b", 0, 0.5, 0.25], ["C", "4c", 0, 0, 0]], "relaxed_in": "r²SCAN", "starting_structure": "a calculated one, made by putting other elements into a structure from the Materials Project or the Crystallography Open Database and relaxing it with the learned potential PET-OMat"}, "ground_state": {"method": "r²SCAN", "program": "dft", "energy_above_hull_meV_per_atom": 60, "magnetic_order": "antiferromagnetic"}, "notes_on_the_results": {"notes": ["With 2% less and more volume (steps of 0.02 in ln V), and the shape and atoms relaxed, in the same magnetic order, the pressure changes by +2.56 and −1.98 GPa, which is a bulk modulus of 113 GPa. Each 1% of volume changes a by 0.38% and c by 0.25%.", "The integral of the spin density's size, which is 1.74 μB per atom, changes by −3.41% when squeezed and by +3.74% when stretched, so d ln m/d ln V is 1.79.", "The remaining notes are on the crystal's structure and ground state.", "In its magnetic order, a distortion shifts atoms by up to 0.07 Å, which is averaged out in the structure that is given."]}, "run_times": {"this_property": ["r²SCAN relaxation in a fixed cell, 7 runs (20 atoms, 384 k-points, spin-polarised): from 38 s (2 steps) to 77 s (6 steps) on 16 vCPUs (AMD EPYC), summing to 6.8 min."]}}